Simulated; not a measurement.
{"formula": "RbMnF3", "space_group": "Pm-3m", "property": "the electronic and static permittivities, Born charges and optical vibrations at Γ", "method": {"name": "the dielectric response, starting from the crystal as relaxed in r²SCAN+D3", "program": "our DFT code", "run_in": "PBEsol+U", "as_run": ["Perturbation theory here doesn't take r²SCAN+D3 with spin, so the crystal was relaxed again in PBEsol+U, with a U of 3.9 eV on Mn. Its cell is then 1.4% larger, and its gap on the k-mesh is 4.22 eV."], "in_general": "Perturbation theory gives the electronic permittivity and Born charges, without dispersion corrections. Where it can't take the ground state's functional, the crystal is relaxed in another. Harmonic vibrations give the ions' part. Against measurements, r²SCAN's electronic permittivity was typically 5% off (HSE06's 2%), at worst 31% high or 66% low, and the top frequency 3%. Across 120 crystals, r²SCAN's static permittivity was typically 4% off below 20, and 21% above. Our DFT code gives the electrons' response and force constants. A repeat uses VASP. Our own scripts take slopes where VASP gives only forces or Berry phases, impose symmetry and sum rules, find the modes, and apply Gonze and Lee's formulas.", "caveats": ["In our tests on other crystals, without a U, PBEsol's electronic permittivity was typically 10% above measurement, and more at narrow gaps."]}, "notes": ["Our DFT code calculated the response to a field and the vibrations at Γ by perturbation theory in PBEsol+U, for the relaxed crystal, in its magnetic order."], "values": {"electronic_permittivity": 2.45, "static_permittivity": 9.3, "refractive_index": 1.565, "birefringence": 0, "lowest_optical_vibration_at_Γ_in_cm⁻¹": 96, "highest_vibration_at_Γ_without_the_longitudinal_shift_in_cm⁻¹": 374, "highest_vibration_at_Γ_with_the_longitudinal_shift_in_cm⁻¹": 456}, "structure": {"cell": {"a": 4.221}, "sites": [["Rb", "1a", 0, 0, 0], ["Mn", "1b", 0.5, 0.5, 0.5], ["F", "3c", 0, 0.5, 0.5]], "relaxed_in": "r²SCAN+D3", "starting_structure": "a calculated one from the Materials Project"}, "notes_on_the_results": {"notes": ["Perturbation theory here doesn't take r²SCAN+D3 with spin, so the crystal was relaxed again in PBEsol+U, with a U of 3.9 eV on Mn. Its cell is then 1.4% larger, and its gap on the k-mesh is 4.22 eV. In our tests on other crystals, without a U, PBEsol's electronic permittivity was typically 10% above measurement, and more at narrow gaps.", "Electronic permittivity ε∞, with the ions held: 2.45. Well below the gap and above the vibrations, the mean gives a refractive index of 1.565.", "Born charges in e, as means over directions: Rb +1.26, Mn +2.37, F −1.21 (principal values −1.77, −0.93 and −0.93).", "Static permittivity, with the ions free and the cell held: 9.28. Of the 6.83 that the ions add to the mean, 3.00 comes from the vibration at 177 cm⁻¹ (kinetic energy 60% F and 40% Mn), 2.96 from that at 96 cm⁻¹ (56% Rb, 26% F and 18% Mn) and 0.87 from that at 374 cm⁻¹ (85% F and 15% Mn). The polar vibrations' mean frequency, weighted by what each adds and taken over inverse squares, is 127 cm⁻¹.", "Optical vibrations at Γ, without the longitudinal shift, in cm⁻¹: 96* (×3), 133 (×3), 177* (×3), 374* (×3). Those marked * are infrared-active. The lowest one's kinetic energy is 56% Rb, 26% F and 18% Mn, and the highest one's 85% F and 15% Mn. With the field that a long polar wave brings, the highest frequency in any direction is 456 cm⁻¹, and that vibration's kinetic energy is 75% F and 24% Mn."]}, "run_times": {"this_calculation": ["Our DFT code, PBEsol+U single point, 2 runs (10 atoms, spin-polarised): 3 s (4×4×4 k-mesh) and 14 s (7×7×7 k-mesh) on 4 vCPUs.", "Our DFT code, PBEsol+U relaxation (10 atoms, 4×4×4 k-mesh, spin-polarised, 4 steps): 8 s on 4 vCPUs (AMD EPYC).", "Our DFT code, PBEsol+U single point with band energies, 2 runs (10 atoms, 7×7×7 k-mesh, spin-polarised): 8 s (bands at 12 k-points) and 11 s (bands at 33 k-points) on 4 vCPUs (AMD EPYC).", "Our DFT code, PBEsol+U DFPT Γ-point phonons, permittivity and Born charges with their ground state (10 atoms, 4×4×4 k-mesh, spin-polarised): 2.5 min on 4 vCPUs (Intel Xeon).", "Together these used 13 vCPU-minutes."]}}